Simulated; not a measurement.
{"property": "capture of carriers at a defect's level", "host": "β-Ga₂O₃", "formula": "Ga2O3", "space_group": "C2/m", "defect": "Au on a site of Ga", "symbol": "Au_Ga", "level": "(-1/-2)", "lies_on": "site 2 of Ga's 2 kinds (6 O at a mean 2.00 Å in the crystal)", "series": ["Capture at the levels of Au_Ga in β-Ga₂O₃", "Capture at the (-1/-2) level of Au_Ga in β-Ga₂O₃, alone and with a neighbouring defect", "Capture at the (-1/-2) level of defects on a site of Ga in β-Ga₂O₃", "Capture at the (-1/-2) level of Au on a cation's site, in several hosts"], "method": "Every value is calculated by DFT, and not measured, in our plane-wave PAW DFT code. Each is under its method's name: the screened hybrid HSE06; DD-r²SCAN, which is r²SCAN with a share of 1/ε∞ = 0.265 of unscreened exact exchange; the middle-range hybrid HISS; or plain r²SCAN, whose gap is too narrow. The cell has 170 sites, on r²SCAN's lattice, with one mean-value k-point and smooth cutoffs centred on 510 eV (HSE06 and HISS) and 540 eV (DD-r²SCAN and r²SCAN). Each charge's start came from a search of many sites, shapes and spins in r²SCAN and HSE06. HSE06 relaxed those starts. To find two states that a downhill path joins, one charge's structure is then given the other charge and relaxed. Each method relaxed both states at those spins, and followed each along the line through the minima, with closed shells kept unpolarised. Lower electronic states were searched for at both minima's structures, and not at the other points. The points take a looser SCF tolerance than the default, which moved a test's energy by under 0.2 meV. Where the carrier leaves its orbital on the defect, the difference of the two curves is extended as a straight line. Levels have Kumagai and Oba's correction (Phys. Rev. B 89, 195205), and count from that method's own band edges. The ions beyond the cell are added, as a second vibration that a point charge displaces, to the relaxation energies, Huang–Rhys factors, light, barriers and cross-sections. Cross-sections follow Alkauskas, Yan and Van de Walle (Phys. Rev. B 90, 075202), on each method's anharmonic curves. All take HSE06's electron–phonon coupling with the bands within 26 meV of the edge, uncorrected for the cell's charge, and a point charge's Sommerfeld factor at HSE06's harmonic mean mass. That analysis is by our own code. There is no spin–orbit coupling, dispersion term, vibrational entropy or narrowing of the gap by vibrations.", "lab_check": {"result": "This kind missed most of the marks that were set before it was compared with measurements. Only its levels passed. The figures are HSE06's, mostly for Si, Ge and GaN, and no gate oxide or silicon nitride was checked.", "levels": "Passed in HSE06 and DD-r²SCAN, and missed in the other two. 55 of 57 were found, and missed by 0.13 eV on average (10% of the gap), and by up to 0.67. DD-r²SCAN's missed by 0.13, HISS's by 0.18 and r²SCAN's by 0.28. Differences within a host missed by 0.14 eV, which is 90% of their mean size, though those over 0.2 eV had the right sign in 93% of pairs. The only three in oxides (Ga₂O₃ and ZnO) were all about 0.4 eV too shallow (34 to 71% of their depth). HSE06's gaps of GaN and AlN are 8% too narrow, and the other hybrids' 5 to 16% too wide. Oxides' gaps may be further off.", "relaxation_energies": "Missed. 20 were too large by 0.17 eV on average (53% of the measured mean), as an offset and not a factor, and the other hybrids' were larger still. In GaN about 0.07 eV of that comes from how the measured ones are defined. Changes within a host were good to 28%, and those over 0.1 eV had the right sign in 96% of pairs. Ten phonon energies were 37% too low, largely as they leave out the ions beyond the cell.", "light": "Missed. All 16 energies were too low, by 0.45 eV on average (17%; DD-r²SCAN's missed by 12% and HISS's by 11%) and by up to 1.3 in ZnO, though changes over 0.2 eV within a host all had the right sign. Ten widths in GaN were within 11% on average, but their order was unreliable.", "cross_sections": "Missed badly. 30 of 44 got a value. The 16 that release under three times their relaxation energy were off by a median factor of 10, and by up to 10⁵. The other 14 were off by a median factor of about 6,000, and by up to 10¹⁰ or more, nearly all too low, as were all 7 at attractive centres.", "barriers": "Missed. The cross-sections' own had a value for only 11, which missed by 0.02 eV on average, or as much as their size. Of the 16 classical barriers on the curves, 8 were under 0.1 eV, and the rest were 0.12 to 2.3 eV. So a high barrier or a small cross-section here doesn't show that the real capture is slow."}, "known_error": "A random sample, of 69 levels of 25 defects, was repeated in HSE06 in a cell about twice as large, at one k-point. In gaps over 2 eV the levels moved by 0.3% of the gap on average, the relaxation energies by 1.5% of their mean and the barriers by 5% of theirs. In narrower gaps those were 1.3%, 7% and 27%, the last mostly in a few cases. Cross-sections typically moved under twofold, but at worst by over 10⁵ (in Ge). By the later, fuller set of those repeats, about one in nine distances between the minima, and one in seven Huang–Rhys factors, moved by 10% or more. Searching 26 crossings in all coordinates changed their barriers by about 20% of their mean, and lowered 5 by over 0.1 eV. In a small cell, VASP's HSE06 repeated 172 sums of the two relaxation energies to 0.3% of their mean in the wider gaps, and to 0.5% in the narrower. In one more it ended in another electronic state, and was 55% higher. A barrier that rests on an extended curve is rough. Searching 47 defects again, with three times the random moves, found a state that was over 0.1 eV lower at 5 of their 154 stable charges (3%), all in oxides.", "definitions": "Q is the mass-weighted distance along the straight line from the higher charge's minimum (x = 0) to the lower's (x = 1). A charge's relaxation energy is its energy at the other's structure above its own minimum. Its phonon energy is from the cell's curvature along Q about that minimum, and its Huang–Rhys factor counts the phonons in its relaxation. A barrier on the curves is the least classical energy at which the two states meet, with the carrier at its band's edge. Tunnelling or a crossing off the line can make a real activation energy far lower, and a repulsive centre's field adds to it. Marcus's is (released − λ)²/4λ, for the mean relaxation energy λ, where the two are within twofold. A capture is inverted if it releases more than the final charge's relaxation energy. Light's energies are vertical ones, between the level and that band's edge. They're given where they lie in the gap and both charges keep the carrier on the defect, and don't show that it glows. A width is at half height, for a Gaussian. It takes one vibration along the line for all those in the cell, and so is narrower than they would give wherever soft and stiff ones both take part. A cross-section is for direct capture by many phonons alone, into one final structure, and is the coefficient over √(3kT/m), with the density-of-states mass. It leaves out capture through excited or hydrogen-like states, other vibrations, Auger capture and light, so a real one can be far larger. The carrier is taken to be in its band, though many oxides trap holes by themselves. A host's atom between the sites, with an empty site beside it, has sometimes just swung aside by about 1 Å, with its bonds whole. A small v is a vacancy.", "notes_with_values_in_HSE06_unless_they_name_another_method": ["In this host HSE06 traps a hole with no defect, about 0.24 eV from its band's edge. So a defect binds one only by as much as its level is deeper than that.", "Some of these results are doubtful; see the notes after them."], "band_gap_eV": {"HSE06": 4.21, "DD-r²SCAN": 5.54, "HISS": 5.39, "r²SCAN": 3.02}, "level_above_valence_band_eV": {"HSE06": 3.61, "DD-r²SCAN": 4.37, "HISS": 4.4, "r²SCAN": 2.71}, "distance_between_the_minima_u½Å": {"HSE06": 14.52, "DD-r²SCAN": 14.5, "HISS": 14.36, "r²SCAN": 14.71}, "longest_move_of_an_atom_Å": {"HSE06": 0.99, "DD-r²SCAN": 0.99, "HISS": 0.98, "r²SCAN": 1.0}, "part_of_each_relaxation_energy_from_ions_beyond_the_cell_eV": 0.3, "states": [{"charge": -1, "net_spin_μB": 1, "relaxation_energy_eV": {"HSE06": 1.65, "DD-r²SCAN": 1.78, "HISS": 1.86, "r²SCAN": 1.45}, "phonon_energy_meV": {"HSE06": 12, "DD-r²SCAN": 13, "HISS": 13, "r²SCAN": 12}, "Huang_Rhys_factor": {"HSE06": 110.0, "DD-r²SCAN": 120.0, "HISS": 120.0, "r²SCAN": 100.0}}, {"charge": -2, "net_spin_μB": 0, "structure_in_HSE06": "One Au lies between the sites, with 4 O at 2.03 to 2.58 Å. A 6-fold site of Ga is empty, 1.05 Å from the Au.", "relaxation_is_a_rough_one_from_an_extended_curve_in": "r²SCAN", "relaxation_energy_eV": {"HSE06": 1.89, "DD-r²SCAN": 1.98, "HISS": 2.02, "r²SCAN": 1.68}, "phonon_energy_meV": {"HSE06": 13, "DD-r²SCAN": 13, "HISS": 13, "r²SCAN": 13}, "Huang_Rhys_factor": {"HSE06": 130.0, "DD-r²SCAN": 130.0, "HISS": 140.0, "r²SCAN": 110.0}}], "electron_capture": {"reaction": "Au_Ga(-1) + e⁻ → Au_Ga(-2)", "centre": "repulsive", "energy_released_eV": {"HSE06": 0.6, "DD-r²SCAN": 1.17, "HISS": 0.99, "r²SCAN": 0.31}, "Marcus's_barrier_eV": {"HSE06": 0.19, "DD-r²SCAN": 0.07, "HISS": 0.12, "r²SCAN": 0.25}, "absorbed_light_that_frees_the_carrier_eV": {"HSE06": 2.24, "DD-r²SCAN": 2.95, "HISS": 2.85, "r²SCAN": 1.77}, "direct_multiphonon_cross_section_at_300_K_cm²": {"HSE06": 1.9e-24, "DD-r²SCAN": 3.3e-20, "HISS": 1.1e-21, "r²SCAN": "under 1e-24"}, "its_range_among_the_hybrids_in_decades": 4.2, "in_HSE06": {"coupling_eV_per_u½Å": 0.0037, "coupling_taken_at": "Au_Ga(-2)", "Sommerfeld_factor_at_300_K": 0.029, "coefficient_at_300_K_cm³_per_s": 4.2e-17, "cross_section_cm²": {"150 K": "under 1e-24", "450 K": 5.8e-22}}}, "hole_capture": {"reaction": "Au_Ga(-2) + h⁺ → Au_Ga(-1)", "centre": "attractive", "energy_released_eV": {"HSE06": 3.61, "DD-r²SCAN": 4.37, "HISS": 4.4, "r²SCAN": 2.71}, "barrier_on_the_curves_eV": {"DD-r²SCAN": "not found, as too few points count", "HISS": "not found, as too few points count"}, "Marcus's_barrier_eV": {"HSE06": 0.48, "DD-r²SCAN": 0.82, "HISS": 0.78, "r²SCAN": 0.21}, "emitted_light_eV": {"HSE06": 1.96, "DD-r²SCAN": 2.59, "HISS": 2.54, "r²SCAN": 1.25}, "its_width_at_0_K_eV": {"HSE06": 0.39, "DD-r²SCAN": 0.4, "HISS": 0.41, "r²SCAN": 0.39}, "doubts_on_the_cross_section": "An attractive centre often captures much faster through its hydrogen-like states.", "direct_multiphonon_cross_section_at_300_K_cm²": {"HSE06": 1.2e-24, "r²SCAN": 1.7e-18}, "in_HSE06": {"coupling_eV_per_u½Å": 0.0068, "coupling_taken_at": "Au_Ga(-1)", "Sommerfeld_factor_at_300_K": 56.0, "coefficient_at_300_K_cm³_per_s": 7.2e-18, "cross_section_cm²": {"150 K": "under 1e-24", "450 K": 1.2e-23}}}, "agreement_between_methods": {"the_level_lies": {"in the gap's upper half": "HSE06, DD-r²SCAN, HISS and r²SCAN"}, "the_lower_barrier_on_the_curves_is": {"the electron's": "HSE06 and r²SCAN"}, "the_electron's_capture_is": {"not inverted": "HSE06, DD-r²SCAN, HISS and r²SCAN"}, "the_hole's_capture_is": {"inverted": "HSE06, DD-r²SCAN, HISS and r²SCAN"}, "range_of_λ_among_the_hybrids_as_percent_of_its_mean": 9}, "atoms_in_HSE06": {"orbital_that_takes_the_carrier": "By Löwdin's projections at x = 0.44 and one k-point, which can make like atoms differ, it has 55% on Au1 (mostly d), 13% on O3 (mostly p), 10% on O1 (mostly p) and 9% on O2 (mostly p), and 1% on the half of the atoms that is furthest from the defect.", "bonds_and_near_distances_that_change_most_Å_from_-1_to_-2": ["O4–Au1 2.252 → 3.017", "O6–Au1 2.509 → 3.029", "O1–Au1 2.088 → 2.579", "O5–Au1 2.418 → 2.026", "O3–Au1 2.164 → 2.479", "O2–Au1 2.152 → 2.026"], "columns": "atom | place at x = 0, in Å from the defect's middle | move to x = 1, in Å | moments at x = 0 and 1, in μB | Bader charges likewise", "nearest_atoms": ["Au1 | 0.00 0.00 0.00 | 0.52 -0.02 -0.84 | 0.57 0.00 | 0.97 0.45", "O1 | -2.05 -0.01 -0.38 | 0.05 0.00 0.07 | 0.08 0.00 | -1.25 -1.31", "O2 | 0.46 -1.75 -1.17 | 0.07 -0.25 -0.08 | 0.12 0.00 | -1.24 -1.23", "O3 | 2.01 -0.03 0.81 | 0.17 0.01 0.20 | 0.10 0.00 | -1.26 -1.32", "O4 | -0.11 1.68 1.49 | 0.01 0.04 0.05 | 0.09 0.00 | -1.27 -1.33", "O5 | 0.65 1.93 -1.30 | -0.13 0.04 0.04 | -0.01 0.00 | -1.31 -1.23", "O6 | -0.09 -1.89 1.65 | -0.01 0.14 -0.09 | -0.01 0.00 | -1.33 -1.33", "O7 | 2.81 -0.01 -2.35 | 0.17 0.01 0.00 | 0.00 0.00 | -1.34 -1.34"]}, "curves_in_HSE06": {"columns": "x | Q in u½Å | the cell's energy in eV above its own minimum, of Au_Ga(-1) | of Au_Ga(-2). Brackets mark a point that the curve leaves out, as one charge's electrons are changing their state there or before it, and a dash one that wasn't obtained.", "points": ["-0.72 | -10.50 | 2.578 | –", "-0.54 | -7.77 | 1.399 | (3.200)", "-0.36 | -5.26 | 0.618 | 2.470", "-0.20 | -2.94 | 0.182 | 1.984", "0.00 | 0.00 | 0.000 | 1.593", "0.11 | 1.61 | 0.044 | 1.429", "0.22 | 3.23 | 0.158 | 1.256", "0.33 | 4.84 | 0.313 | 1.066", "0.44 | 6.45 | 0.480 | 0.852", "0.56 | 8.07 | 0.638 | 0.620", "0.67 | 9.68 | 0.784 | 0.390", "0.78 | 11.29 | 0.936 | 0.191", "0.89 | 12.90 | 1.117 | 0.051", "1.00 | 14.52 | 1.349 | 0.000", "1.19 | 17.22 | 1.897 | 0.163", "1.35 | 19.67 | 2.582 | 0.604", "1.54 | 22.34 | 3.530 | 1.378", "1.75 | 25.43 | (4.829) | 2.537"]}, "host_crystal": {"primitive_cell_Å": ["0.0000 3.0398 0.0000", "-1.3888 0.0000 5.6410", "6.1283 -1.5199 0.0022"], "supercell_matrix": [[-2, -2, -1], [-4, 1, 0], [1, -1, -2]], "nearest_image_Å": 12.6, "means_over_directions_in_r²SCAN": {"optical_permittivity": 3.78, "static_permittivity": 11.0, "mean_longitudinal_optical_phonon_meV": 80}, "masses_of_one_band_and_valley_in_HSE06": {"electron": {"density_of_states": 0.27, "harmonic_mean": 0.27}, "hole": {"density_of_states": 3.7, "harmonic_mean": 3.6}}}, "notes_on_the_results": {"notes_with_values_in_HSE06_unless_they_name_another_method": ["In Au_Ga(-2), Au has left its site.", "At the other charge's structure Au_Ga(-2) has a lower electronic state than the one whose values are given: by 0.07 eV in HSE06 (net spin 0 μB).", "In HSE06, DD-r²SCAN, HISS and r²SCAN an atom moves by over 0.6 Å, so one straight vibration describes the change only roughly."]}, "run_times": ["HSE06 relaxation and search for lower electronic states in our DFT code, 3 runs (170 atoms): 21 to 41 s each on one H100.", "HSE06 in our DFT code: both charges' relaxations, the points of both curves, and the searches for lower electronic states (170 atoms): 281 s on one H100.", "HSE06 relaxation of the perfect supercell, and band edges in the primitive cell, in our DFT code (170 atoms): 19 s on one H200.", "HSE06 electron–phonon couplings with the band edges in our DFT code (170 atoms): 172 s on one H100.", "DD-r²SCAN in our DFT code: both charges' relaxations, the points of both curves, and the searches for lower electronic states (170 atoms): 372 s on one H100.", "DD-r²SCAN relaxation of the perfect supercell, and band edges in the primitive cell, in our DFT code (170 atoms): 17 s on one H200.", "HISS in our DFT code: both charges' relaxations, the points of both curves, and the searches for lower electronic states (170 atoms): 360 s on one H100.", "HISS relaxation of the perfect supercell, and band edges in the primitive cell, in our DFT code (170 atoms): 51 s on one H200.", "r²SCAN in our DFT code: both charges' relaxations, the points of both curves, and the searches for lower electronic states (170 atoms): 1,360 s on 32 vCPUs (AMD EPYC 9755).", "r²SCAN relaxation of the perfect supercell, and band edges in the primitive cell, in our DFT code (170 atoms): 20 s on 32 vCPUs (AMD EPYC)."]}